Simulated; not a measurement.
{"formula": "La2RuGe2", "space_group": "C2/m", "property": "plasma frequency and Fermi velocity", "method": {"name": "r²SCAN", "program": "The DFT code and BoltzTraP2 26.3.1", "known_error": "In our tests on 28 metals, its plasma frequencies missed the measured ones by 13% in the median and were mostly too high, most of all in the magnets Fe and FeSn, at 1.7 and 2.6 times the measured."}, "notes": ["BoltzTraP2 interpolated the bands from 1782 irreducible k-points. The sums over the Fermi surface are at 300 K, without spin–orbit coupling. The plasma frequency is Drude's, unscreened. All electrons are taken to have one mean free path λ, which isn't calculated. Correlations that make electrons heavier are left out.", "These are the figures of the magnetic order that is given, and can change much with that order.", "The remaining notes are on the crystal's structure and ground state.", "r²SCAN can give a metal moments that are too large, or that the real one lacks, and can choose the wrong order."], "caution": "The crystal's structure or ground state is in some doubt; see the notes after the results.", "structure": {"cell": {"a": 11.57, "b": 4.388, "c": 10.857, "beta": 120.26}, "sites": [["La", "4i", 0.0012, 0, 0.1706], ["La", "4i", 0.1836, 0, 0.6005], ["Ru", "4i", 0.2791, 0, 0.1196], ["Ge", "4i", 0.3314, 0, 0.9249], ["Ge", "4i", 0.5042, 0, 0.6333]], "relaxed_in": "r²SCAN", "starting_structure": "a calculated one, made by putting other elements into a structure from the Materials Project or the Crystallography Open Database and relaxing it with the learned potential PET-OMat"}, "values": {"plasma_frequency_eV": 1.95, "rms_fermi_velocity_1e5_m_per_s": 2.36, "resistivity_times_mean_free_path_1e-16_ohm_m2": 33.4, "lowest_plasma_frequency_eV": 1.77, "highest_plasma_frequency_eV": 2.16, "resistivity_times_mean_free_path_along_best_axis_1e-16_ohm_m2": 27.0, "resistivity_times_mean_free_path_along_worst_axis_1e-16_ohm_m2": 39.4, "spin_polarisation_of_current_percent": 34}, "ground_state": {"method": "r²SCAN", "program": "dft", "energy_above_hull_meV_per_atom": 61, "magnetic_order": "ferromagnetic", "kind_of_order_is_decided_in_this_method": false}, "notes_on_the_results": {"notes": ["The plasma frequency is 2.16 eV at 15° from the normal to the ab plane, 1.88 along b and 1.77 at 15° from a, with a root mean square of 1.95.", "The resistivity times λ is 27.0 × 10⁻¹⁶ Ω m² at 20° from the normal to the ab plane, 36.4 along b and 39.4 at 20° from a, with a harmonic mean of 33.4.", "The mean plasma frequency is 1.59 eV for the majority spin and 1.12 eV for the minority spin, which add in squares. In these sums the two spins have 0.35 and 0.27 states per eV and atom, with root-mean-square velocities of 2.56 and 2.06 × 10⁵ m/s. With one relaxation time, the current's spin polarisation is 34%, in favour of the majority spin.", "The remaining notes are on the crystal's structure and ground state.", "The magnetic order is undecided, since a rougher run with opposed spins, which are slight within the atomic spheres, ended near or below parallel spins and wasn't followed up."]}, "run_times": {"this_property": ["r²SCAN single point with band energies, 8 runs (10 atoms, 432 k-points, spin-polarised): from 53 s (bands at 112 k-points) to 2.2 min (bands at 320 k-points) on 16 vCPUs (AMD EPYC), summing to 11 min.", "BoltzTraP2, band interpolation and Boltzmann transport, 4 runs (10 atoms): from 4 s (11 bands, 112 irreducible k-points) to 17 s (12 bands, 1,782 irreducible k-points) on 4 vCPUs (AMD EPYC), summing to 30 s.", "Together these used 2.9 vCPU-hours."]}}